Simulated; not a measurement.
{"formula": "CaLa3", "space_group": "P4/mmm", "property": "plasma frequency and Fermi velocity", "method": {"name": "r²SCAN", "program": "The DFT code and BoltzTraP2 26.3.1", "known_error": "In our tests on 28 metals, its plasma frequencies missed the measured ones by 13% in the median and were mostly too high, most of all in the magnets Fe and FeSn, at 1.7 and 2.6 times the measured."}, "notes": ["BoltzTraP2 interpolated the bands from 5616 irreducible k-points. The sums over the Fermi surface are at 300 K, without spin–orbit coupling, averaged over magnetic domains. The plasma frequency is Drude's, unscreened. All electrons are taken to have one mean free path λ, which isn't calculated. Correlations that make electrons heavier are left out.", "These are the figures of the magnetic order that is given, and can change much with that order."], "caution": "The crystal's structure or ground state is in some doubt; see the notes after the results.", "values": {"plasma_frequency_eV": 2.6, "rms_fermi_velocity_1e5_m_per_s": 2.97, "resistivity_times_mean_free_path_1e-16_ohm_m2": 23.6, "lowest_plasma_frequency_eV": 2.18, "highest_plasma_frequency_eV": 2.79, "resistivity_times_mean_free_path_along_best_axis_1e-16_ohm_m2": 20.7, "resistivity_times_mean_free_path_along_worst_axis_1e-16_ohm_m2": 32.5}, "structure": {"cell": {"a": 3.774, "c": 11.063}, "sites": [["Ca", "1a", 0, 0, 0], ["La", "1b", 0, 0, 0.5], ["La", "2h", 0.5, 0.5, 0.2661]], "relaxed_in": "r²SCAN", "starting_structure": "a calculated one from the Alexandria database"}, "ground_state": {"method": "r²SCAN", "program": "dft", "energy_above_hull_meV_per_atom": 21, "magnetic_order": "antiferromagnetic"}, "notes_on_the_results": {"notes": ["The plasma frequency is 2.79 eV in the ab plane and 2.18 along c, with a root mean square of 2.60. On their own k-mesh, these sums have 1.16 states per eV and atom at the Fermi level.", "The resistivity times λ is 20.7 × 10⁻¹⁶ Ω m² in the ab plane and 32.5 along c, with a harmonic mean of 23.6.", "The remaining notes are on the crystal's structure and ground state.", "Only some starts reach its moments, and DFT often gives such a metal moments that the real one lacks, so this one's may not be real."]}, "run_times": {"this_property": ["r²SCAN single point with band energies, 16 runs (8 atoms, 768 k-points, spin-polarised): from 51 s (bands at 320 k-points) to 4.3 min (bands at 1,123 k-points) on 16 vCPUs, summing to 30 min.", "BoltzTraP2, band interpolation and Boltzmann transport, 5 runs (8 atoms): from 6 s (20 bands, 132 irreducible k-points) to 41 s (20 bands, 2,052 irreducible k-points) on 4 vCPUs (Intel Xeon), summing to 73 s.", "BoltzTraP2, band interpolation and Boltzmann transport (8 atoms, 20 bands, 5,616 irreducible k-points): 2.1 min on 32 vCPUs (AMD EPYC).", "Together these used 9.2 vCPU-hours."]}}